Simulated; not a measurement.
{"formula": "BiIn2SbTe4", "space_group": "P2/m", "property": "Seebeck coefficient against doping and temperature", "of": {"carriers": "holes"}, "method": {"name": "Boltzmann equation at a constant relaxation time, on r²SCAN's bands with spin–orbit coupling and without rVV10", "program": "The DFT code and BoltzTraP2 26.3.1", "known_error": "In our tests on six undoped semimetals at 300 K, it had the wrong sign in four, and missed the measured coefficients by 9 to 177 μV/K. In later tests with the DFT code on ScAs and WSi₂, whose bands overlap by over 1 eV, it had the right signs, and missed their small coefficients by up to 7 μV/K. In our tests on 18 doped crystals with gaps under 1 eV in r²SCAN, it missed 76 measured coefficients by 24 μV/K in the median, and nine in ten by under 100."}, "notes": ["BoltzTraP2 interpolated the bands from 827 k-points that symmetry leaves distinct, and misses further points near the edges by about 17 meV.", "Each mass is that of one parabolic band with as many holes and the same conductivity or Seebeck coefficient. Those are of the holes alone, and count the undoped crystal's own among them.", "The values without an axis are for grains of all orientations side by side. In so low a symmetry the axes are the conductivity's principal ones, which are found anew at each doping and temperature.", "While one sign of carrier conducts, the coefficient depends on how the relaxation time changes with energy, and not on its length. The second set of values has scattering in proportion to the density of states, which in doped crystals missed measurements by more, nearly always falling short, and sometimes had the wrong sign. Among undoped semimetals it had the measured sign in CoSi, NbP, NbAs, TaAs and ScAs, but on r²SCAN's bands not in Fe₂VAl.", "Doping only moves the Fermi level in the static crystal's bands, which is crude at 10²¹ per cm³. Phonon drag and polarons are left out, and whether the crystal can be so doped or so heated isn't calculated."], "caution": "Some of these results are doubtful; see the notes after them.", "structure": {"cell": {"a": 7.767, "b": 4.486, "c": 7.802, "beta": 109.41}, "sites": [["Bi", "1a", 0, 0, 0], ["In", "1f", 0, 0.5, 0.5], ["In", "1g", 0.5, 0, 0.5], ["Sb", "1e", 0.5, 0.5, 0], ["Te", "2m", 0.2565, 0, 0.7588], ["Te", "2n", 0.252, 0.5, 0.2438]], "relaxed_in": "r²SCAN+rVV10", "starting_structure": "a calculated one from the Alexandria database"}, "values": {"seebeck_coefficient_microvolt_per_K": null}, "ground_state": {"method": "r²SCAN+rVV10", "program": "dft", "energy_above_hull_meV_per_atom": 84, "magnetic_order": "none"}, "notes_on_the_results": {"notes": ["The interpolation misses further points near the edges by about 17 meV, which is more than our check allows. So the figures are only a guide, and aren't counted as this crystal's values.", "The undoped crystal's own electrons and holes change the coefficient by 10 μV/K or more up to 10¹⁹ per cm³ at 300 K, up to 10²⁰ at 600 K and up to 10²⁰ at 900 K, and the second set's often at heavier doping and lower temperature too. Those values hang on the overlap, and on giving electrons and holes the same relaxation time. r²SCAN can close a real gap.", "The bands have an overlap of 0.07 eV, against an overlap of 0.18 eV without spin–orbit coupling. A narrow gap or an overlap can change much with the method, and these results with it.", "Within 0.3 eV of their top, the valence bands have maxima at a point near k = (0.42, 0.19, 0.19) (4 valleys), at a point near k = (0, 0.39, 0) (2 valleys), at the zone-boundary point k = (0.5, 0.5, −0.5) (one valley, 0.13 eV lower), at a point near k = (0.35, 0, −0.54) (2 valleys, 0.16 eV lower) and further off at other points. Here k is in the reciprocal axes of the conventional cell. Valleys with a barrier of under 15 meV between them count as one.", "If the real crystal has a gap, even HSE06 may leave it too narrow or closed, since the structure was relaxed without one, which can move the bonds that set it.", "The undoped values hang on the overlap, and the coefficient above all on the assumption that electrons and holes have the same relaxation time.", "The highest power factor is sought among the dopings of 10¹⁷ to 10²¹ per cm³ that give the coefficient the carriers' own sign, and leave the Fermi level within 0.5 eV of the overlap. At 300 and 600 K its coefficient is under 100 μV/K in size, so the carriers' own conduction of heat would leave a poor thermoelectric.", "The remaining notes are on the crystal's structure and ground state.", "The ground state's bands, in r²SCAN+rVV10, touch or overlap only slightly, and that functional can close a real gap.", "Spin–orbit coupling takes the ground state's density of states at the Fermi level from 0.04 to 0.09 per eV per atom."]}, "run_times": {"this_property": ["r²SCAN single point (8 atoms, 36 k-points): 13 s on 4 vCPUs (Intel Xeon).", "r²SCAN single point (8 atoms, 336 k-points): 12 s on 16 vCPUs (Intel Xeon).", "r²SCAN single point with band energies (8 atoms, 168 k-points, bands at 265 k-points): 16 s on 16 vCPUs (Intel Xeon).", "r²SCAN single point with band energies, 2 runs (8 atoms, 168 k-points): 31 s (bands at 10 k-points) and 52 s (bands at 42 k-points) on 4 vCPUs (Intel Xeon).", "r²SCAN+SOC single point with band energies, 4 runs (8 atoms, 224 k-points): from 49 s (bands at 46 k-points) to 2.0 min (bands at 263 k-points) on 16 vCPUs (Intel Xeon), summing to 6.6 min.", "BoltzTraP2, band interpolation and Boltzmann transport (8 atoms, 8 bands, 827 irreducible k-points): 27 s on 4 vCPUs (AMD EPYC).", "BoltzTraP2, band interpolation and search for valleys (8 atoms, 8 bands, 827 irreducible k-points): 22 s on 4 vCPUs (AMD EPYC).", "Together these used 2.0 vCPU-hours."]}}